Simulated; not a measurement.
{"film": "Cu", "face": "Cu(111)", "precursor": "[Cu(Me-amd)]2", "co_reactants": ["(CH3)2NNH2"], "abbreviations": {"HMe-amd": "N,N'-dimethylacetamidine, C4H10N2", "Me-amd": "N,N'-dimethylacetamidinate, C4H9N2"}, "about": "A calculated cycle of thermal atomic layer deposition (ALD), in growth on one face of the film itself, so it says nothing of nucleation on another material. Its values are calculated, and use a measurement only where they say so. The precursor and the process may never have been tried, and volatility wasn't calculated. * marks an adsorbed species, (g) a gas and (s) a solid. Formulas show which atoms are joined, and no multiple bonds.", "caveat": "In rev-vdW-DF2's tests of this slab with Cl, CO and an adatom, a finer k-mesh than the energies' moved an energy of adsorption by up to 0.02 eV (1.4%), a wider cell (where the site was the same) by 0.03 eV (2.2%), and more held layers by 0.04 eV (3.0%), where the percentages are of those energies' mean size.", "series": ["Thermal ALD on Cu(111) with (CH3)2NNH2, in which the metal's precursor changes", "Thermal ALD on Cu(111) from [Cu(Me-amd)]2, in which the co-reactant changes", "Thermal ALD from [Cu(Me-amd)]2 and (CH3)2NNH2, in which the film or its face changes"], "conditions": "[Cu(Me-amd)]2 at 10 Pa for 2 s, then (CH3)2NNH2 at 100 Pa for 10 s, each followed by 5 s in vacuum. Single Cu(Me-amd) units are in equilibrium with larger molecules, which are taken to land as such units with no barrier.", "method": {"slab": "The slab was cut from the crystal at rev-vdW-DF2's lattice (a = 3.608 Å), and is 6.2 Å thick, with its lowest 50% of atoms held.", "dft": "Plane-wave PAW DFT in our DFT code. Each adsorbed fragment and each step was calculated alone on a slab about 11 to 14 Å wide. Learned potentials proposed poses and paths, and rev-vdW-DF2 gave the structures and the adsorbates' harmonic vibrations. r²SCAN+rVV10, optB88-vdW and RPBE are single points on those. optB88-vdW is close kin to rev-vdW-DF2, so their agreement shows little. RPBE has no dispersion, and can leave a molecule unbound on those structures, which acts as a false barrier to its landing, so its kinetics means little for bulky precursors.", "network": "The steps were listed by rule: the loss of each ligand, the scissions of small fragments, chosen transfers of H and of ligands, and the ways to volatile products. A step outside that list may be faster. A metal complex or silane that any of our cycles doses is taken only in the pose in which it lands, even where a step makes it on the face. Some have a form that is lower by 0.2 to about 2 eV, so such a step can be far too slow. A larger ligand breaks down only by the one or two routes that a rough search with the learned potential PET-MAD found easiest, and takes H in one order. That choice matters: for one Ru precursor, adding other cycles' carbon fragments cut the growth 7 to 600 times, and the precursor's own deposition thousands of times.", "rates": "Harmonic transition-state theory, on the adsorbates' own modes less a saddle's lowest, with those under 50 cm⁻¹ raised to that, and ideal gases with their full entropy. There's no tunnelling, and equivalent paths count once. Diffusion and a molecule's landing in its adsorbed state are assumed to have no barrier. An atom joins or leaves a solid, with no barrier, as a bare adatom. On a flat face a lone one usually lies well above the solid, so the last ligand may leave more easily at a real step or island. A metal atom can also do so with one of the face's O, as at a kink, and in a further run with one halogen. Either can give etching, which may or may not be real. Where DFT's layers of a compound film's own elements, or of Al or Zn, gather into islands, atoms also pass straight between those and the solids, which can speed etching as well as growth, though a step's values are a lone adatom's. Other atoms first have to leave theirs.", "simulation": "Our own mean-field rate equations, with 15 sites a nm² and nothing fitted to measurements, ran from the clean face for up to 100 cycles. Residues can go on building up for thousands, so even a growth that isn't marked as still changing may later fall, or stop. By-products never return, one with a metal, Si or B but no C or H leaves no faster than its vapour pressure in that functional allows (where it isn't also a reactant, and the calculated solids and 100 Pa of O2 can make it up; RPBE's is often many powers of ten above the others', and can give false etching), and the face keeps its structure. In a cycle, residues stay on top and block the face, and a solid that their chemical potentials favour is only noted. The precursor was also run by itself, on the steps that all its cycles on this face share, and once more with its metal's carbides, nitrides, oxides and phosphides free to grow and one atomic layer of the film within reach. Any carbon of its own can also become graphite, with no barrier, in a third such run, and in no other. In those three its own O, and its N except on a nitride, are crowded as its other fragments are. No other solid has a surface of its own, so the model can miss the growth of an oxide that ends a real window. The cycles ended sooner only where they repeated exactly, or were very slow to integrate. Any others are marked as still changing if their deposit varied by over 5% plus 0.005 atoms a nm² in the last 30, unless they swing. A swing's mean can depend on the time steps. Bare foreign adatoms that are under 1e-20 a site name no solid, unless the face also holds islands of them, or bare carbon chains.", "crowding": "A fragment's binding weakens as in DFT's layers of it, or of one with the same two or more atoms other than H, and steeply beyond the densest, which a small cell can make too sharp for a large ligand. Any other, and NH3, is raised by the layer's spreading pressure times its van der Waals footprint, and if it's volatile by at most its binding. Any attraction in DFT's layers is left out, unless single atoms gather into islands. A gas with a calculated vapour pressure counts as volatile above 1e-4 Pa, a sharp switch that can itself start or stop the growth. Only this cycle's own layers lend their curves, so another cycle on this face may crowd the same fragment differently. A molecule that may lie on top of the layer takes almost no room, so one that evaporates slowly can pile up past a layer. A metal complex's saddle is raised as its reactants are, and any other by the mean of its two sides. There are no hydrogen bonds between unlike species, so NH3 and H2O are hindered too much. In 5678 of our rev-vdW-DF2 calculations of a fragment or a saddle in a layer of another, made after this rule was chosen, the mean rise was 0.52 eV, and 0.80 eV by this rule, whose mean error was 0.50 eV (77% of the rises' mean size). 40% of those layers were of O, CO, Cl or F, and 75% on pure metals. A full layer can jam, since a step's products need their whole size in it, which can give a false lack of growth. Growth can be very sensitive to those sizes: making one residue 7% smaller cut one cycle's a hundredfold, and giving fragments that differ only in H their own sizes, in place of one, moved some onsets by over 200 K, in several functionals alike. The model also assumes that H crowds only H, that bare metal atoms crowd only each other, that a co-reactant's own O, N, halogen, Si, B, Al or Zn species crowd only each other (but for O beside a halide or oxide precursor), and that all the rest crowd each other. In DFT's layers those groups do crowd each other. The assumption stands in for a real layer's defects and for reactions on top of it, so the groups' amounts can add up to more than a real face holds. One further run has a single group. Where a layer was calculated in two cells, and its lone fragment binds more strongly in the wider one than in the narrower, that gain is left out, as is any smaller repulsion."}, "checks_against_measurements": ["This model missed our pass mark against published processes (70% of each outcome right, and temperatures within 50 K, better than guessing their median and 75% in order). So did an earlier version, whose cases guided its changes. It ran at its own doses, on flat faces, and is fitted to no case, but wasn't built blind to any. Growth counted, self-limited or not, at any temperature that the paper tried, unless one foreign solid stayed favoured. The figures are rev-vdW-DF2's. Its new cases are too few for a pass. Of 6 processes that grew the metal, it grew it in 3, but all of those are just old cases with one more dose. In 6 that grew an oxide or a nitride, it grew no metal, but nothing else either. For 7 precursors, its temperatures of decomposition were a mean 219 K from the published ones (42% of the absolute temperature; +162 K with its sign), or 120 K (23%; +40 K) if their carbon can become graphite, against 85 K for guessing their median. Many of the published ones are only upper bounds, and one is disputed. On the old cases, which are no test of the changes, it grew the metal in 19 of the 24 that did (RPBE in 4, and rev-vdW-DF2 in 2 if every adsorbate crowds every other), and wrongly in 3 of the 11 that didn't. It was off by 78 K (16%; +58 K) in 18 lowest reported temperatures of growth, against 47 K for guessing, and by 267 K (50%; +255 K) in 8 of decomposition, or 126 K (24%; +37 K) with graphite, against 86 K. Temperatures outside 50 to 650 °C count as those ends, and without graphite 9 of the 15 precursors didn't decompose below 650 °C. Most of the processes that grew the metal burn the ligands of Ru, Rh or Ir, and none confirms the model's growth from a chloride, or of a silicide or an aluminide.", "The model also missed our pass mark on published processes for Co, Cu, Ni, Pt, W and four nitrides, with no silicide or aluminide among them. They were listed beforehand, but the model was then changed after runs on closely related cycles, and a few weren't calculated. In rev-vdW-DF2 it grew the metal in 13 of 15 that did (7 if every adsorbate crowds every other, and 4 in RPBE), though two of those were only a Cu precursor's own decomposition. The count stayed at 13 until more of nitrogen's steps were added, which made it 14, but that came after these results had been seen, so the gain is no test. It grew the metal in just 2 of 12 more that had been set aside as poorer tests. It grew a conducting nitride in 2 of 10 that did, and only from 450 °C. Of 28 that gave an oxide, another nitride or nothing, it wrongly grew the conductor in 11 (4 with that crowding), and nothing in 14. With O₂ or O₃ as the only co-reactant, all 12 processes of Co, Cu, Ni and W really gave oxides, but it gave the metal in 7. It was off by a mean 122 K (23% of the absolute temperature; +89 K with its sign) in 11 lowest reported temperatures of growth, most of all on the nitrides, against 79 K for guessing their median. In 11 temperatures of decomposition, many only bounds and none on Cu or Ni, it was off by 264 K (51%; +264 K), or 135 K (26%; +84 K) with graphite, against 66 K. Those figures count as 650 °C the 2 that didn't grow below that, and the 7 that didn't decompose (1 with graphite).", "Against the tabulated enthalpies of 26 whole reactions of 12 precursors (halides, carbonyls and RuO₄), for each molecule of precursor, the mean absolute error was 1.57 eV (47% of the mean size) in rev-vdW-DF2, 1.59 (47%) in r²SCAN+rVV10, 1.94 (57%) in optB88-vdW and 1.76 (52%) in RPBE. Every one was too far uphill in every method, so the methods' spread doesn't show this error. VASP repeated three of them in all but RPBE, and was a further 0.05 to 0.36 eV uphill (2% to 13% of the error). In rev-vdW-DF2, 93 differences between them of over 0.3 eV (5.1 on average) were 15% off, and 95% had the right sign. So rev-vdW-DF2 missed our pass mark (0.5 eV and 15%). For 3 that burn two precursors' ligands, the mean absolute error was 5.53 eV (8.9% of the mean size) in rev-vdW-DF2, 4.46 (7.1%) in r²SCAN+rVV10, 5.67 (9.1%) in optB88-vdW and 4.88 (7.8%) in RPBE. So rev-vdW-DF2 missed our pass mark (the same).", "Against 15 barriers of small molecules on Ru, Rh, Ir and NiAl, derived from measurements (three are those of functionals that match molecular beams, one of them RPBE), the mean absolute error was 0.41 eV (46% of the mean size) in rev-vdW-DF2, 0.50 (55%) in r²SCAN+rVV10, 0.35 (39%) in optB88-vdW and 0.16 (18%) in RPBE. On average rev-vdW-DF2 put the 7 from the gas 0.56 eV (77%) too low, the 5 splittings on the surface 0.29 eV (31%) too low and the 3 recombinations 0.28 eV (22%) too high. In rev-vdW-DF2, 29 differences between them of over 0.2 eV (0.87 on average) were 58% off, and 86% had the right sign. So rev-vdW-DF2 missed our pass mark (0.2 eV and 25%, with differences under 50% off and 85% right in sign). RPBE met it. Trends between faces are barely tested. No measured case had a halogen, a precursor or a large ligand, or was on Mo or a silicide.", "Against 9 binding energies of H, O and small molecules on Ru, Rh and Ir, derived from measurements, the mean absolute error was 0.33 eV (29% of the mean size) in rev-vdW-DF2, 0.49 (43%) in r²SCAN+rVV10, 0.33 (29%) in optB88-vdW and 0.29 (25%) in RPBE. In rev-vdW-DF2, all of them were too strong. RPBE's error is mostly that of NH₃ and two alkanes, which it binds too weakly or not at all. In rev-vdW-DF2, 7 differences between them of over 0.2 eV (0.61 on average) were 25% off, and 100% had the right sign. So rev-vdW-DF2 missed our pass mark (0.2 eV and 25%, with differences under 50% off and 85% right in sign). Trends between faces are barely tested. No measured case had a halogen, a precursor or a large ligand, or was on Mo or a compound."], "this_network": {"fragments": 65, "steps": {"with a saddle": 102, "with an estimated top": 1}, "layers": 12}, "how_steps_are_given": "Each functional's list is the reaction energy and the barrier (electronic, in eV), and log10 of the rate constant per second at 200, 300 and 400 °C. All are for the bare face, and count from reactants that lie apart, so crowding changes them. A rate is the constant times each reactant's coverage, and a landing's is for one site at its dose's pressure. The bonds and the prefactor are rev-vdW-DF2's, and the prefactor goes with the electronic barrier at 300 °C. The lists of fastest steps rank only scissions, chosen transfers and desorption, and not additions or most other reverse steps, which may be faster.", "cycle": {"simulation": "rev-vdW-DF2's at 125 °C", "outcome": "growth, with solid Cu3N (which is unstable to its elements at 300 °C, and so stands for an impure film) favoured; the deposit rises steeply with a longer dose of [Cu(Me-amd)]2, to several layers", "its last cycle's balance for each Cu atom, to two figures, without traces but with side reactions, which an endless supply of gas can make huge": "0.5 [Cu(Me-amd)]2(g) + 4.8 (CH3)2NNH2(g) → Cu(s) + 0.72 HMe-amd(g) + 0.28 CH3NC(CH3)NCH2(g) + 0.076 HN(CH3)2(g) + 4.7 CH3NCH2(g) + 0.046 NHNH(g) + 0.079 N2(g) + 4.5 NH3(g)", "route": "One closed route along that cycle's net flows, for one unit of Cu. Others run beside it, so its net reaction needn't be the balance. On balance this route takes up no (CH3)2NNH2.", "net": {"reaction": "1/2 [Cu(Me-amd)]2(g) → Cu(s) + 1/2 HMe-amd(g) + 1/2 CH3NC(CH3)NCH2(g)", "electronic energy, and free energy at 200, 300 and 400 °C with each gas at 1 bar, in eV": {"rev-vdW-DF2": [0.1, -0.41, -0.51, -0.61], "r²SCAN+rVV10": [0.01, -0.5, -0.6, -0.7], "optB88-vdW": [0.14, -0.37, -0.47, -0.57], "RPBE": [0.04, -0.48, -0.57, -0.67]}, "agreement": "The functionals agree on the sign at 300 °C, where they differ by up to 0.13 eV, or 24% of its mean size.", "by_other_methods": {"about": "Enthalpy at 298 K, partly from measurement. The gases and the solid's free atoms are in each method, in Gaussians, with rev-vdW-DF2's vibrations. The atoms condense by their elements' measured enthalpies of sublimation (CRC Handbook, 2000), and a compound forms from its elements in rev-vdW-DF2. It has no spin–orbit coupling, whose lowering of a heavy atom would put deposition further downhill. No rate or simulation uses it. Against the tabulated enthalpies of 12 reductions of gaseous halides and oxides by H₂, the mean absolute error was 0.46 eV (20% of the mean size) in ωB97M-V, 0.55 (23%) in ωB97M(2) and 0.35 (15%) in CCSD(T). So ωB97M-V missed our pass mark (0.5 eV and 15%). On the 26 reactions by which the slabs' methods were checked, the mean absolute error was 0.72 eV (21% of the mean size) in ωB97M-V, 0.85 (25%) in ωB97M(2) and 0.32 (9.4%) in CCSD(T). On the 3 that burn ligands, the mean absolute error was 1.68 eV (2.7% of the mean size) in ωB97M-V, 1.68 (2.7%) in ωB97M(2) and 0.32 (2.1%) in CCSD(T) (on the 1 that gave a value). No scored case had Rh or Ir.", "enthalpy_at_25_°C_eV": {"CCSD(T)": 0.49, "ωB97M-V": 0.08, "ωB97M(2)": 0.44}}}, "doses": [{"dose": "[Cu(Me-amd)]2", "sum": "1/2 [Cu(Me-amd)]2(g) → Cu(s) + 1/2 HMe-amd(g) + 1/2 CH3NC(CH3)NCH2(g)", "steps": [{"step": "[Cu(Me-amd)]2(g) → 2 Cu(Me-amd)*", "times": "1/2", "rev-vdW-DF2": [-1.47, 0.0, 3.7, 3.6, 3.6], "r²SCAN+rVV10": [-2.26, 0.0, 3.7, 3.6, 3.6], "optB88-vdW": [-1.63, 0.0, 3.7, 3.6, 3.6], "RPBE": [0.97, 0.97, -12.7, -10.7, -9.3]}, {"step": "Cu(Me-amd)* → Cu* + Me-amd*", "rev-vdW-DF2": [0.08, 0.15, 11.3, 11.5, 11.7], "r²SCAN+rVV10": [0.14, 0.2, 10.7, 11.0, 11.3], "optB88-vdW": [0.07, 0.13, 11.4, 11.6, 11.8], "RPBE": [-0.04, 0.13, 11.5, 11.7, 11.9], "bonds_at_the_saddle": "Cu–N 2.87 Å", "log10_prefactor": 12.8}, {"step": "Me-amd* → CH3NC(CH3)NCH2* + H*", "times": "1/2", "rev-vdW-DF2": [0.62, 1.21, 1.4, 3.4, 4.8], "r²SCAN+rVV10": [0.46, 1.18, 1.7, 3.6, 5.0], "optB88-vdW": [0.7, 1.29, 0.6, 2.7, 4.2], "RPBE": [0.85, 1.39, -0.5, 1.8, 3.4], "bonds_at_the_saddle": "C–H 1.85 Å", "log10_prefactor": 14.0}, {"step": "Me-amd* + H* → HMe-amd*", "times": "1/2", "rev-vdW-DF2": [-0.02, 0.79, 5.1, 6.5, 7.5], "r²SCAN+rVV10": [0.19, 0.92, 3.7, 5.3, 6.5], "optB88-vdW": [-0.05, 0.83, 4.6, 6.1, 7.2], "RPBE": [-0.26, 0.82, 4.7, 6.2, 7.3], "bonds_at_the_saddle": "N–H 1.51 Å", "log10_prefactor": 13.4}, {"step": "HMe-amd* → HMe-amd(g)", "times": "1/2", "rev-vdW-DF2": [1.0, 1.0, 7.5, 9.1, 10.3], "r²SCAN+rVV10": [1.24, 1.24, 4.8, 7.0, 8.4], "optB88-vdW": [1.09, 1.09, 6.5, 8.3, 9.6], "RPBE": [-0.1, 0.0, 13.0, 13.1, 13.1], "log10_prefactor": 17.9}, {"step": "CH3NC(CH3)NCH2* → CH3NC(CH3)NCH2(g)", "times": "1/2", "rev-vdW-DF2": [1.54, 1.54, 2.7, 5.4, 7.3], "r²SCAN+rVV10": [2.03, 2.03, -2.5, 1.1, 3.6], "optB88-vdW": [1.55, 1.55, 2.6, 5.3, 7.2], "RPBE": [0.09, 0.09, 13.0, 13.1, 13.1], "log10_prefactor": 19.0}, {"step": "Cu* → Cu(s)", "reaction_energy_eV": {"rev-vdW-DF2": -0.81, "r²SCAN+rVV10": -0.97, "optB88-vdW": -0.76, "RPBE": -0.7}}]}]}, "competing_reactions": {"fastest_steps_of_each_reactant_and_ligand": {"Cu(Me-amd)*": [{"step": "Cu(Me-amd)* → Cu* + Me-amd*", "values": "as above"}, {"step": "Cu(Me-amd)* + H* → Cu* + HMe-amd*", "note": "Its top is the highest of several saddles.", "rev-vdW-DF2": [0.05, 0.77, 6.0, 7.3, 8.3], "r²SCAN+rVV10": [0.33, 0.94, 4.1, 5.8, 7.0], "optB88-vdW": [0.02, 0.79, 5.6, 7.1, 8.1], "RPBE": [-0.3, 0.68, 6.8, 8.1, 8.9], "bonds_at_the_saddle": "Cu–N 1.99 Å, N–H 1.57 Å", "log10_prefactor": 14.1}, {"step": "Cu(Me-amd)* → Cu(CH3NC(CH3)NCH2)* + H*", "rev-vdW-DF2": [0.6, 1.01, 4.5, 6.0, 7.2], "r²SCAN+rVV10": [0.45, 1.03, 4.3, 5.9, 7.1], "optB88-vdW": [0.71, 1.06, 3.9, 5.6, 6.8], "RPBE": [0.49, 1.03, 4.2, 5.8, 7.0], "bonds_at_the_saddle": "C–H 1.79 Å", "log10_prefactor": 14.9}, {"step": "Cu(Me-amd)* → Cu(Me-amd)(g)", "rev-vdW-DF2": [3.0, 3.0, -11.6, -6.2, -2.5], "r²SCAN+rVV10": [3.62, 3.62, -18.2, -11.6, -7.1], "optB88-vdW": [3.09, 3.09, -12.6, -7.0, -3.2], "RPBE": [1.47, 1.47, 4.7, 7.2, 9.0], "log10_prefactor": 20.2}], "(CH3)2NNH2*": [{"step": "(CH3)2NNH2* → (CH3)2NNH2(g)", "rev-vdW-DF2": [0.9, 0.9, 8.6, 10.1, 11.1], "r²SCAN+rVV10": [1.18, 1.18, 5.6, 7.6, 9.0], "optB88-vdW": [0.96, 0.96, 8.0, 9.6, 10.7], "RPBE": [-0.2, 0.0, 13.0, 13.1, 13.1], "log10_prefactor": 18.0}, {"step": "(CH3)2NNH2* → N(CH3)2* + NH2*", "rev-vdW-DF2": [-0.48, 0.88, 5.5, 6.9, 8.0], "r²SCAN+rVV10": [-0.72, 0.86, 5.7, 7.1, 8.1], "optB88-vdW": [-0.5, 0.81, 6.2, 7.5, 8.5], "RPBE": [-0.37, 0.84, 5.9, 7.3, 8.3], "bonds_at_the_saddle": "N–N 2.17 Å", "log10_prefactor": 14.7}, {"step": "(CH3)2NNH2* → CH3N(CH2)NH2* + H*", "rev-vdW-DF2": [0.58, 1.16, 2.6, 4.5, 5.8], "r²SCAN+rVV10": [0.41, 1.21, 2.1, 4.0, 5.4], "optB88-vdW": [0.66, 1.23, 1.9, 3.9, 5.3], "RPBE": [0.77, 1.17, 2.5, 4.4, 5.7], "bonds_at_the_saddle": "C–H 1.92 Å", "log10_prefactor": 14.7}], "Me-amd*": [{"step": "Me-amd* → CH3NC(CH3)NCH2* + H*", "values": "as above"}]}, "the_precursor_alone": {"about": "One dose and purge of the precursor on the clean face at 400 °C, in rev-vdW-DF2's simulation.", "gases_given_off_less_taken_up_per_nm2": {"CH3NC(CH3)NCH2(g)": 120000, "[Cu(Me-amd)]2(g)": -120000, "HMe-amd(g)": 120000, "H2(g)": 2400, "CH3CHNCH3(g)": 78, "HCN(g)": 76, "CH3NCCH2(g)": 0.046}, "left_on_each_nm2": {"CN*": 2.0}, "one_of_its_routes": "[Cu(Me-amd)]2(g) → 2 Cu(s) + HMe-amd(g) + CH3NC(CH3)NCH2(g)", "steps": [{"step": "[Cu(Me-amd)]2(g) → 2 Cu(Me-amd)*", "values": "as above"}, {"step": "Cu(Me-amd)* → Cu* + Me-amd*", "times": "2", "values": "as above"}, {"step": "Me-amd* → CH3NC(CH3)NCH2* + H*", "values": "as above"}, {"step": "Me-amd* + H* → HMe-amd*", "values": "as above"}, {"step": "HMe-amd* → HMe-amd(g)", "values": "as above"}, {"step": "CH3NC(CH3)NCH2* → CH3NC(CH3)NCH2(g)", "values": "as above"}, {"step": "Cu* → Cu(s)", "times": "2", "values": "as above"}]}, "by_thermodynamics": {"about": "Each reactant's most favourable overall reaction by itself or with the film, whatever its rate, among the calculated solids and this network's gases, by rev-vdW-DF2's free energy at 300 °C.", "[Cu(Me-amd)]2": {"reaction": "[Cu(Me-amd)]2(g) → 2 Cu(s) + 7/2 C(s) + 2 N2(g) + 9/2 CH4(g)", "electronic energy, and free energy at 200, 300 and 400 °C with each gas at 1 bar, in eV": {"rev-vdW-DF2": [-3.66, -7.67, -8.4, -9.12], "r²SCAN+rVV10": [-4.01, -8.01, -8.75, -9.47], "optB88-vdW": [-3.77, -7.77, -8.5, -9.22], "RPBE": [-4.33, -8.33, -9.06, -9.79]}, "agreement": "The functionals agree on the sign at 300 °C, where they differ by up to 0.66 eV, or 8% of its mean size."}, "(CH3)2NNH2": {"reaction": "(CH3)2NNH2(g) → N2(g) + 2 CH4(g)", "electronic energy, and free energy at 200, 300 and 400 °C with each gas at 1 bar, in eV": {"rev-vdW-DF2": [-1.71, -3.26, -3.54, -3.81], "r²SCAN+rVV10": [-1.76, -3.32, -3.59, -3.87], "optB88-vdW": [-1.83, -3.38, -3.66, -3.94], "RPBE": [-2.3, -3.86, -4.13, -4.41]}, "agreement": "The functionals agree on the sign at 300 °C, where they differ by up to 0.59 eV, or 16% of its mean size."}}, "decomposition_in_the_gas": {"method": "Single points in Gaussian bases in our DFT code, on PBE0-D3(BJ) structures, for the single steps that a search with the learned potential OrbMol-v2 found likeliest. Saddles have transition-state theory's rates, and bonds that break without one a ceiling, from rejoining at every collision. The rates are for 10 Pa of the vapour in 100 Pa of N2, and are forward ones alone, so less is lost where the products rejoin. Surfaces, chains and routes of several steps aren't counted, and can be far faster. Against 5 measured rates of silanes' and aluminium alkyls' eliminations at high pressure, the rates were off by a mean factor of 18.1 in ωB97M-V, 19.8 in PBE0-D3(BJ) and 86.0 in r²SCAN-D4. As free-energy barriers, in ωB97M-V, 8 differences between them of over 0.2 eV (0.68 on average) were 29% off, and 100% had the right sign. So ωB97M-V missed our pass mark (tenfold, with differences under 50% off and 85% right in sign). No transition metal's rate was checked, nor the slowing at low pressure. These rates aren't in the simulation.", "[Cu(Me-amd)]2": {"fastest_at_400_°C": "Cu(Me-amd) → CuH + CH3NC(CH3)NCH2", "doubts": ["These are the rates of the route through single Cu(Me-amd) alone, and neither the vapour's rate nor a ceiling on it: at 300 °C it's mostly oligomers, which may decompose far faster by themselves."], "log10 of the calculated channels' forward rate per second at 200, 300 and 400 °C": {"ωB97M-V": [-14.0, -7.5, -3.3], "PBE0-D3(BJ)": [-16.1, -9.0, -4.3], "r²SCAN-D4": [-18.1, -10.8, -6.0], "ωB97M(2)": [-18.1, -10.6, -5.7], "CCSD(T)": [-17.8, -10.3, -5.5]}, "notes_on_the_results": {"doubts": ["The splitting of Cu2(Me-amd)2 isn't counted as decomposition. In ωB97M-V, under 0.1% of the formula units in 10 Pa are single Cu(Me-amd) at 100 °C, and under 0.1% at 400 °C. The total lacks their reactions with each other, and the oligomers' own channels."]}}, "(CH3)2NNH2": {"fastest_at_400_°C": "(CH3)2NNH2 → N(CH3)2 + NH2", "log10 of a ceiling on the calculated channels' forward rate per second at 200, 300 and 400 °C": {"ωB97M-V": [-9.6, -4.9, -1.7], "PBE0-D3(BJ)": [-8.5, -4.0, -1.1], "r²SCAN-D4": [-6.3, -2.5, 0.1], "ωB97M(2)": [-10.2, -5.3, -2.0], "CCSD(T)": [-9.4, -4.7, -1.6]}}}}, "simulated_growth": {"about": "Simulated every 25 °C. Growth is the metal's atoms a nm² in the last cycle, and counts from 0.15. It's unlimited, as in chemical vapour deposition, if it's over 30 or if a dose of the precursor by itself still deposits over a quarter as much after 200 to 1,900 s of it, on the shared steps, which lack any traps or routes that this cycle's add. That deposit may then still be changing, by tenfold or more. What one reactant deposits otherwise is named at about that share, and etching is a net loss of the metal. Such rates assume an endless supply of gas. Self-limited growth needn't be saturated, since the cycle may clear the residues that stop a reactant by itself. A window is where growth is self-limited, the metal's share of the deposit is within 9 at.% of the film's, the precursor doesn't go on depositing with its residues, and no foreign solid is named. One is named only if it's favoured at the end of every dose (in unlimited growth, of the precursor's), among the elements and the incomplete set of compounds, nearly all binary, that were calculated. The face also has to hold over one atom a nm² of each of its foreign elements, even if only in whole ligands, so a solid may be favoured within a window too. Of several, the one that gains most for each of its atoms is named, though another may be more stable. Wherever growth passed those tests as self-limited, up to five cycles were also run with the precursor's dose 100 times as long, and likewise with that of any co-reactant with Al or Zn. The precursor's part of a deposit is its metal, and that co-reactant's is all the rest. Unless that part was then under 4.5 atoms a nm², or under 7.5 times the usual growth, whole runs followed with the dose 10 and 100 times as long, and one that swings gives its mean. A rise from one length to the next is steep if each usual dose's length adds over 0.15 atoms a nm², and over a quarter of the usual growth. Growth doesn't count as self-limited where that part passes 45 atoms a nm² (80 for the precursor on a metal, with a co-reactant of Si or B, or with one of Al or Zn where the precursor alone deposits under 0.15) with or after a steep rise, even if it then levels off. Where the hundredfold dose gave under 45, but over 13.5 and over 22.5 times the usual growth, a dose 1,000 times as long was run too, which counts only if its own rise is steep. All those runs start from the clean face, which a longer dose can poison sooner, so a rise can be missed. The amounts are given up to 400 °C, and not for the further runs. All four functionals put every checked deposition from a halide, a carbonyl or RuO4 too far uphill, by about half of its enthalpy's mean size, so a lack of growth, or etching, may be false even where they agree.", "doubt": "As the precursor lands, a ligand already lets go of much of its hold on the metal, so its binding includes that, and its first barriers aren't those of the whole molecule. Whether a search finds such a form is partly chance, and can make similar precursors' binding differ by over 2 eV. The precursor's carbon has no sink in the model's main runs, so any that stays shuts the face, and limits the growth by assumption. A lack of deposition by the precursor alone, or a window's upper end, is therefore no sign that it's stable. In the other limit, if its carbon can also become graphite with no barrier, which may be too easy, the precursor alone first goes on depositing at 125 °C in rev-vdW-DF2. Only bare C atoms and chains become graphite, so any other fragments can jam the face, and delay that by over 100 K. Growth counts as self-limited at 100 °C in rev-vdW-DF2; 125 °C in optB88-vdW, though it's unlimited at a lower temperature. Only thresholds tell the two apart, so it may still rise in step with the dose. Near or below the simulated amounts of NH* and N*, DFT's layers rebuild the face or react, so their saturation is unsure, and a real face may go on reacting.", "rev-vdW-DF2": {"outcomes": {"50 °C": "no growth of Cu, with solid Cu3N (which is unstable to its elements at 300 °C, and so stands for an impure film) favoured", "75 °C": "unlimited growth, with solid Cu3N (which is unstable to its elements at 300 °C, and so stands for an impure film) favoured", "100 °C": "self-limited growth, with solid Cu3N (which is unstable to its elements at 300 °C, and so stands for an impure film) favoured", "125 °C": "growth, with solid Cu3N (which is unstable to its elements at 300 °C, and so stands for an impure film) favoured; the deposit rises steeply with a longer dose of [Cu(Me-amd)]2, to several layers", "150 to 225 °C": "unlimited growth, with solid Cu3N (which is unstable to its elements at 300 °C, and so stands for an impure film) favoured", "250 °C": "unlimited growth", "275 °C": "unlimited growth, with solid C favoured", "300 to 375 °C": "unlimited growth", "400 to 525 °C": "unlimited growth, with solid C favoured", "550 to 650 °C": "unlimited growth"}, "°C": [100, 150, 200, 250, 300, 350, 400], "Cu in a cycle": [1.8, 16, 180, 2200, 19000, 120000, 240000], "Cu from the precursor alone, with no sink for its carbon": [0.11, 6.2, 170, 2400, 23000, 120000, 240000], "Cu from the precursor alone, if its residues can form solids, and its carbon graphite, with no barrier": [0.11, 6.2, 170, 2400, 23000, 120000, 240000], "atoms a nm² in a cycle with longer doses of [Cu(Me-amd)]2": {"100 °C": {"times as long": [1, 10, 100], "Cu": [1.8, 5.1, 36]}, "125 °C": {"times as long": [1, 10, 100], "Cu": [5.2, 27, 250]}}, "C left in broken ligands by its first dose": [0.28, 2.1, 1.2, 0.32, 0.34, 1.1, 2.0], "at_50_°C_where_the_cycles_give_no_growth": {"left_on_each_nm2": {"NH*": 5.8, "Me-amd*": 2.8}, "most_limiting_step": "Me-amd* → CH3NC(CH3)NCH2* + H*, in the dose and purge of (CH3)2NNH2. Its barrier on the bare face is 1.21 eV. Made ten times faster both ways, it raises the growth a few cycles later from 0.025 to 0.074, the most of 11 tried that pile up no residue. Over the last 20 of 200 more cycles the mean growth is 0.059 with that haste, and 0.024 without."}}, "r²SCAN+rVV10": {"outcomes": {"50 °C": "no growth of Cu", "75 °C": "unlimited growth", "100 to 125 °C": "unlimited growth, with solid Cu3N (which is unstable to its elements at 300 °C, and so stands for an impure film) favoured", "150 to 200 °C": "unlimited growth", "225 to 250 °C": "unlimited growth, with solid C favoured", "275 to 350 °C": "unlimited growth", "375 to 650 °C": "unlimited growth, with solid C favoured"}, "°C": [100, 150, 200, 250, 300, 350, 400], "Cu in a cycle": [2.9, 29, 75, 870, 21000, 160000, 240000], "Cu from the precursor alone, with no sink for its carbon": [1.7, 37, 81, 1800, 33000, 170000, 240000], "Cu from the precursor alone, if its residues can form solids, and its carbon graphite, with no barrier": [1.7, 37, 81, 1800, 33000, 170000, 240000], "still_changing_in_the_last_cycle": "175 °C", "C left in broken ligands by its first dose": [0.32, 1.7, 4.7, 1.5, 1.5, 2.0, 4.1], "at_50_°C_where_the_cycles_give_no_growth": {"left_on_each_nm2": {"NH*": 5.1, "Me-amd*": 3.5}, "most_limiting_step": "Me-amd* → CH3NC(CH3)NCH2* + H*, in the dose and purge of [Cu(Me-amd)]2. Its barrier on the bare face is 1.18 eV. Made ten times faster both ways, it raises the growth a few cycles later from 0.047 to 0.086, the most of 11 tried that pile up no residue. Over the last 20 of 200 more cycles the mean growth is 0.087 with that haste, and 0.046 without."}}, "optB88-vdW": {"outcomes": {"50 °C": "no growth of Cu", "75 °C": "no growth of Cu, with solid Cu3N (which is unstable to its elements at 300 °C, and so stands for an impure film) favoured", "100 °C": "unlimited growth, with solid Cu3N (which is unstable to its elements at 300 °C, and so stands for an impure film) favoured", "125 °C": "self-limited growth, with solid Cu3N (which is unstable to its elements at 300 °C, and so stands for an impure film) favoured", "150 to 275 °C": "unlimited growth, with solid Cu3N (which is unstable to its elements at 300 °C, and so stands for an impure film) favoured", "300 to 400 °C": "unlimited growth", "425 to 500 °C": "unlimited growth, with solid C favoured", "525 to 650 °C": "unlimited growth"}, "°C": [100, 150, 200, 250, 300, 350, 400], "Cu in a cycle": [0.34, 4.5, 38, 650, 5900, 36000, 160000], "Cu from the precursor alone, with no sink for its carbon": [0.13, 1.8, 30, 490, 5600, 36000, 160000], "Cu from the precursor alone, if its residues can form solids, and its carbon graphite, with no barrier": [0.13, 1.8, 30, 490, 5600, 36000, 160000], "atoms a nm² in a cycle with longer doses of [Cu(Me-amd)]2": {"125 °C": {"times as long": [1, 10, 100], "Cu": [3.2, 5.6, 30]}}, "still_changing_in_the_last_cycle": "50 °C", "earlier_cycles_that_did_grow_where_the_last_doesn't,_if_ten_or_more": {"75 °C": 37}, "C left in broken ligands by its first dose": [0, 0.39, 0.29, 0.1, 0.036, 0.19, 0.43], "at_75_°C_where_the_cycles_give_no_growth": {"left_on_each_nm2": {"NH*": 5.0, "Me-amd*": 3.5}, "most_limiting_step": "Me-amd* → CH3NC(CH3)NCH2* + H*, in the dose and purge of (CH3)2NNH2. Its barrier on the bare face is 1.29 eV. Made ten times faster both ways, it raises the growth a few cycles later from 0.046 to 0.33, the most of 10 tried that pile up no residue. Over the last 20 of 200 more cycles the mean growth is 0.32 with that haste, and 0.04 without."}}, "RPBE": {"outcomes": {"50 to 400 °C": "no growth of Cu", "425 to 650 °C": "unlimited growth"}, "°C": [100, 150, 200, 250, 300, 350, 400], "Cu in a cycle": [0, 0, 0, 0, 0, 0.012, 0.12], "Cu from the precursor alone, with no sink for its carbon": [0, 0, 0, 0, 0, 0.012, 0.12], "Cu from the precursor alone, if its residues can form solids, and its carbon graphite, with no barrier": [0, 0, 0, 0, 0, 0.012, 0.12], "C left in broken ligands by its first dose": [0, 0, 0, 0, 0, 0, 0], "at_400_°C_where_the_cycles_give_no_growth": {"left_on_each_nm2": {}, "most_limiting_step": "Cu(Me-amd)(g) → Cu(Me-amd)*, in the dose and purge of [Cu(Me-amd)]2. Its barrier on the bare face is 0.00 eV. Made ten times faster both ways, it raises the growth a few cycles later from 0.12 to 0.35, the most of 7 tried that pile up no residue. Over the last 20 of 200 more cycles the mean growth is 0.35 with that haste, and 0.12 without."}}, "rev-vdW-DF2, if every adsorbate crowds every other": {"50 to 125 °C": "no growth of Cu", "150 to 225 °C": "unlimited growth, with solid Cu3N (which is unstable to its elements at 300 °C, and so stands for an impure film) favoured", "250 to 375 °C": "unlimited growth", "400 to 525 °C": "unlimited growth, with solid C favoured", "550 to 650 °C": "unlimited growth"}}, "one_simulated_cycle": {"about": "Cycle 100 of rev-vdW-DF2's simulation at 125 °C, on each nm². Only the largest amounts are given.", "doses": [{"dose": "[Cu(Me-amd)]2", "gases_given_off_less_taken_up": {"[Cu(Me-amd)]2(g)": -2.6, "HMe-amd(g)": 2.2, "CH3NC(CH3)NCH2(g)": 1.4, "NH3(g)": 0.12, "N2(g)": 0.014, "NHNH(g)": 0.0084}, "left_after_its_purge": {"N*": 4.0, "NH*": 2.2, "Me-amd*": 1.3, "CH3NC(CH3)NC*": 0.32, "CN*": 0.051}}, {"dose": "(CH3)2NNH2", "gases_given_off_less_taken_up": {"(CH3)2NNH2(g)": -25, "CH3NCH2(g)": 25, "NH3(g)": 24, "HMe-amd(g)": 1.6, "N2(g)": 0.4, "HN(CH3)2(g)": 0.4, "NHNH(g)": 0.23}, "left_after_its_purge": {"N*": 4.0, "NH*": 2.4, "CN*": 0.052}}]}, "simulated_window_up_to_400_°C": {"rev-vdW-DF2": "none", "r²SCAN+rVV10": "none", "optB88-vdW": "none", "RPBE": "none", "agreement": "No functional has one.", "rev-vdW-DF2, if every adsorbate crowds every other": "none", "self-limited growth, without the window's other conditions": {"rev-vdW-DF2": "100 °C", "r²SCAN+rVV10": "none", "optB88-vdW": "125 °C", "RPBE": "none"}}}